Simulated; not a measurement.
{"formula": "FeHf2F11", "space_group": "Ibam", "property": "relaxed structure and formation energy", "method": {"name": "r²SCAN+U (U = 2.5 eV on Fe)", "program": "dft", "known_error": "On oxides and halides with a U in our tests, it missed measured formation enthalpies by 0.03 eV per atom and volumes by 1% on average. Its competing phases and elements may have used any of our builds. Put on one zero, their energies agreed within 0.13 meV per atom in nine of ten, but about one magnetic run in fifty ended in another state."}, "notes": ["A learned potential took the relaxation's first steps, and DFT finished it. No distortion of lower symmetry was looked for, except any that an order of spins or orbitals brings, so the crystal may be unstable against one.", "The values with spin–orbit coupling rest on a further run, with no atom moved and the spins started along c. All the others leave it out.", "The hull is built from a list of measured and predicted phases of these elements, in the same method. Most of those were relaxed by a learned potential and then loosely by DFT, which in a few left the potential's cell as it was.", "The energies of the metals with a U, and of O₂, F₂ and Cl₂, each have a shift that is fitted to measured formation enthalpies.", "In our tests on fluorides of Cr and Co, the method favoured the metal's higher valence by about 0.2 eV per metal atom, which bears on the energy above the hull.", "A label such as F1 counts that element's sites, in the structure's order.", "The formation energy is relative to Fe's fitted energy, hcp Hf and F₂'s fitted energy.", "Our list of phases has no other structure of this formula, so none was compared.", "Its gap is called direct or indirect in the zone of the magnetic cell, which is twice as large as the crystal's primitive cell and folds its bands.", "In our tests on five chlorides and bromides, the gap in r²SCAN with a U was up to 1.5 eV too narrow. We have tested no fluoride, whose gap may be several eV too narrow.", "r²SCAN+U can choose the wrong magnetic order, or give one to a crystal that really has none."], "structure": {"cell": {"a": 7.748, "b": 9.57, "c": 10.095}, "sites": [["Fe", "4a", 0, 0, 0.25], ["Hf", "8j", 0.1265, 0.3112, 0], ["F", "4d", 0.5, 0, 0], ["F", "8j", 0.1375, 0.715, 0], ["F", "16k", 0.0805, 0.1395, 0.131], ["F", "16k", 0.2372, 0.4013, 0.152]], "relaxed_in": "r²SCAN+U (U = 2.5 eV on Fe)", "before_relaxation": {"source": "a calculated one from the Alexandria database", "space_group": "Ibam", "cell": {"a": 7.818, "b": 9.642, "c": 10.242}, "sites": [["Fe", "4a", 0, 0, 0.25], ["Hf", "8j", 0.1242, 0.3104, 0], ["F", "4d", 0.5, 0, 0], ["F", "8j", 0.1385, 0.7157, 0], ["F", "16k", 0.0797, 0.1384, 0.1305], ["F", "16k", 0.2314, 0.3987, 0.1515]]}}, "values": {"formation_energy_eV_per_atom": -3.575, "energy_above_hull_meV_per_atom": 102, "band_gap_eV": 3.55, "gap_is_direct": true, "least_direct_gap_eV": 3.55, "density_g_per_cm3": 5.52, "volume_Å3_per_atom": 13.37, "magnetic_order": "antiferromagnetic", "kind_of_order_is_decided_in_this_method": true, "net_moment_μB_per_formula_unit": 0.0, "formation_energy_with_spin_orbit_eV_per_atom": -3.572, "band_gap_with_spin_orbit_eV": 3.55, "dimensions_of_bonding": 3, "is_polar": false, "nearest_neighbours_Å": {"Fe–F": 1.9, "Hf–F": 1.96}, "neighbours": {"Fe": "8 F (4 at 1.90 and 4 at 2.45 Å)", "Hf": "7 F at 1.96 to 2.14 Å", "F1": "2 Hf at 2.06 Å (180° apart)", "F2": "2 Hf at 2.05 and 2.06 Å (160° apart)", "F3": "1 Fe at 1.90 Å and 1 Hf at 2.14 Å (Fe–F–Hf 170°)", "F4": "1 Hf at 1.96 Å and 1 Fe at 2.45 Å (Hf–F–Fe 148°)"}, "lowest_mixture_of_other_formulas": [{"formula": "HfF4", "space_group": "P4_2/m", "share_of_atoms": 0.714, "formation_energy_eV_per_atom": -4.093, "structure_is_by_analogy": true}, {"formula": "FeF3", "space_group": "R-3c", "share_of_atoms": 0.286, "formation_energy_eV_per_atom": -2.638}], "energy_above_that_mixture_meV_per_atom": 102}, "notes_on_the_results": {"notes": ["Through its 8 F, Fe shares corners with 8 Hf. Through its 7 F, Hf shares corners with 4 Fe and 3 Hf.", "The HfF₄ in the mixture lies 6 meV per atom below a measured form, which is in space group C2/c (COD 1539700).", "Occupations of the d shells' natural orbitals, out of 1 for each spin, with U = 2.5 eV on Fe: Fe, majority 0.99 × 5 and minority 0.19, 0.11, 0.10 × 2, 0.09."]}, "run_times": {"relaxation_and_ground_state": ["The learned potential PET-OMat, first guess at the structure, which DFT may not use (28 atoms): 16 s on 4 vCPUs (AMD EPYC).", "r²SCAN+U single point, 5 runs (28 atoms, spin-polarised): from 17 s to 36 s (both of those: 3×3×3 k-mesh, light settings) on 4 vCPUs (AMD EPYC), summing to 2.0 min.", "r²SCAN+U single point, 7 runs (spin-polarised): from 11 s (56 atoms, 16 k-points, light settings) to 47 s (56 atoms, 48 k-points) on 16 vCPUs, summing to 2.8 min.", "r²SCAN+U relaxation (28 atoms, 3×3×3 k-mesh, spin-polarised, 7 steps): 24 s on 16 vCPUs (AMD EPYC).", "r²SCAN+U single point (28 atoms, 3×3×3 k-mesh, light settings): 29 s on 4 vCPUs (AMD EPYC).", "r²SCAN+U single point with band energies, 3 runs (56 atoms, spin-polarised): from 33 s (12 k-points, bands at 16 k-points) to 95 s (48 k-points, bands at 48 k-points) on 16 vCPUs (AMD EPYC), summing to 3.3 min.", "r²SCAN+U+SOC single point with band energies (56 atoms, 12 k-points, bands at 16 k-points): 2.6 min on 16 vCPUs (AMD EPYC).", "Together these used 2.6 vCPU-hours."]}}